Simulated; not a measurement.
{"material": "amorphous SiO₂/largely crystalline HfO₂ with an oxide layer of 75% Sc and 25% Ti", "family": "dipole layers between amorphous silica and largely crystalline hafnia", "design": {"dopant": "Ti", "codopant": "Sc", "share": 75}, "added_cations_1e14_per_cm2": {"Sc": 5.44, "Ti": 1.81}, "method": "Learned potentials made this structure. NEP89 quenched the two films, and PET-MAD relaxed them, and then, with every mass set to 25 u, melted the middle of the stack at 5000 K, held it at 3200 K for 4.5 ps, cooled it to 1400 K in 9 ps and then to 100 K, and relaxed it. r²SCAN at 500 eV (PAW, Γ point, dipole correction) then relaxed it for up to 12 steps, towards 0.12 eV/Å. Atoms tagged 0 stayed where the potentials put them, and those tagged 2 moved as one body. The undoped stacks' and crystalline oxides' values were calculated beforehand in the DFT code, with the same PAW files. A threshold shift is the vacuum step of a blank, which is the same stack with a layer of HfO₂, less this stack's.", "check_against_measurements": "This method missed its check: for six elements, differences between mean shifts were 0.32 V off, where 0.25 was allowed and predicting no change gives 0.44. That supports a large change's direction, and not its size. The other quantities are unchecked. Measured with Sc alone, in other stacks: −0.05 V for a whole film of its oxide, with fixed charge taken out (Adachi et al., ECS Transactions 11(4), 157, 2007). Measured with Ti alone, in other stacks: about +0.25 V for 1 nm of its oxide (Maeng et al., Applied Physics Letters 96, 082905, 2010).", "limits": "There is no silicon channel, gate metal or fixed charge, and the layer was put at the interface by hand. The potentials have no explicit long-range electrostatics. PET-MAD's energies favour large dipoles more than r²SCAN's do, so it probably exaggerates differences between layers. The slab's free faces can set its gap. The melt's height is fixed by an assumed volume for each oxide, which the added thickness mostly repeats.", "note": "This is one small glass. Its step scatters from glass to glass by 0.6 to 1.2 V, depending on the layer, so only the mean of many is a prediction. A state's shares are as the DFT code divides it among the atoms, and another division would give other shares.", "zero_of_the_shifts": "The blank only adds HfO₂ to HfO₂, which should shift nothing, yet its vacuum step lies 0.26 ± 0.05 V from that of the stack with no layer, for an unknown cause. So the zero of these shifts is unsure by about that much, and those from the blank were mostly more negative than the measured ones. This layer's mean shift is negative from the blank and positive from the stack with no layer, so the calculation doesn't show which way it moves a threshold.", "threshold_shift_of_all_cells_V": {"mean": -0.134, "standard_error": 0.06, "cells": 128, "mean_from_the_stack_with_no_layer": 0.131}, "r2SCAN": {"vacuum_step_hafnia_less_silica_eV": -0.069, "slab_gap_eV": 2.836, "highest_filled_state_shares": {"Si": 0.03, "O": 0.94, "Hf": 0.01, "Sc": 0.01, "Ti": 0.01}, "lowest_empty_state_shares": {"Si": 0.01, "O": 0.2, "Hf": 0.0, "Sc": 0.02, "Ti": 0.77}, "threshold_shift_V": -0.328, "largest_force_left_eV_per_angstrom": 0.071, "dopants": {"Sc": {"effective_coordination_number": 4.8, "oxygen_bond_angstrom": 2.061, "share_of_its_oxygens_on_Si": 0.62, "share_of_its_oxygens_on_Hf": 0.45}, "Ti": {"effective_coordination_number": 3.43, "oxygen_bond_angstrom": 1.823, "share_of_its_oxygens_on_Si": 0.5, "share_of_its_oxygens_on_Hf": 0.38}}, "Si_O_Si_bridges": 37, "oxygens_on_one_Si": 22, "O_O_bonds": 0}, "structure_from_the_learned_potentials": {"cell_angstrom": [10.5, 10.5, 30.0], "elements": "Si O O Si Si Si Si O O Si Si O Si O O O O O O Si O O Si O O O O Si O Si O Si O O O O O O Si O O O Si O Si O Si Si O Si O Si Si O O Si O O O O O O O Si O Si O O O O O O O O O O Hf O O O O O O Hf Hf O Hf Hf Hf Hf O Hf O O Hf Hf Hf O O O O O O Hf Hf O O O O O O O Hf O O Hf O O O O O Hf O Hf O O O O O O O Hf O Hf O Hf Hf O O O Hf O Hf Hf Sc O O Ti O O Ti Sc O Sc O O O O O O Sc O Sc Sc O", "tags": "111001111100101010001101100110101000101010111000011100101001101101110101111211211211111112111211211121221121112122111221211122121221121121112211111111111111111111111", "positions_angstrom": [[1.938, 0.254, 14.733], [4.977, 5.343, 10.144], [1.178, 8.123, 14.464], [3.596, 3.694, 6.733], [5.059, 10.08, 8.553], [9.626, 5.241, 12.326], [8.226, 6.14, 17.122], [9.235, 0.24, 12.197], [2.229, 0.378, 13.122], [0.232, 7.82, 13.183], [6.963, 6.134, 8.32], [6.933, 4.547, 8.611], [9.684, 9.55, 11.175], [4.485, 0.013, 5.342], [3.334, 4.143, 15.228], [4.47, 0.942, 7.856], [4.171, 1.384, 11.692], [0.477, 1.61, 8.0], [4.698, 9.013, 7.405], [1.615, 8.083, 7.191], [5.051, 4.991, 17.21], [10.427, 5.957, 9.404], [4.222, 6.594, 6.685], [1.603, 1.588, 10.902], [8.189, 2.609, 11.349], [10.227, 4.294, 7.342], [6.672, 10.283, 8.719], [5.107, 0.082, 11.389], [10.493, 4.245, 11.312], [5.058, 1.201, 6.339], [3.962, 5.418, 19.727], [3.952, 9.093, 5.941], [10.026, 0.013, 9.87], [4.401, 7.62, 5.405], [2.312, 8.982, 5.982], [0.42, 6.954, 7.119], [10.494, 3.429, 15.685], [8.428, 6.353, 7.617], [5.378, 4.154, 9.205], [5.656, 6.439, 7.428], [0.424, 8.781, 11.869], [4.059, 3.789, 8.28], [2.616, 1.617, 12.108], [2.696, 3.051, 12.871], [7.174, 2.096, 10.198], [4.502, 2.638, 5.888], [7.608, 0.792, 7.82], [0.862, 3.185, 7.817], [8.03, 2.126, 8.692], [7.566, 7.223, 11.149], [9.266, 8.094, 13.881], [1.003, 5.024, 10.199], [9.959, 5.845, 7.858], [2.048, 3.235, 6.716], [8.515, 8.53, 10.873], [10.395, 0.1, 8.253], [6.916, 7.06, 9.661], [1.39, 3.783, 9.243], [3.802, 5.15, 6.084], [4.57, 9.81, 10.052], [6.647, 0.759, 11.15], [8.996, 0.065, 7.391], [0.279, 6.284, 12.733], [3.893, 3.752, 13.735], [0.916, 9.347, 7.992], [9.639, 3.152, 14.381], [5.753, 2.756, 9.941], [6.651, 7.434, 12.448], [6.688, 1.162, 6.504], [2.221, 5.757, 10.822], [2.917, 7.122, 7.6], [8.471, 5.899, 11.448], [1.047, 2.025, 17.877], [6.64, 4.427, 19.742], [6.641, 8.35, 20.607], [6.792, 0.309, 24.658], [4.966, 3.235, 16.348], [5.051, 2.66, 14.233], [8.722, 6.085, 23.018], [10.43, 5.682, 19.665], [2.685, 1.57, 15.247], [9.986, 4.045, 22.276], [9.656, 7.046, 17.044], [9.979, 8.812, 15.761], [3.347, 5.951, 17.625], [6.83, 0.384, 13.891], [0.183, 4.074, 18.484], [5.906, 6.308, 19.712], [0.308, 2.458, 21.408], [5.32, 5.885, 23.527], [9.295, 7.601, 20.817], [5.621, 2.361, 21.66], [3.546, 10.47, 20.512], [3.633, 9.476, 23.486], [7.043, 10.184, 19.884], [10.388, 5.982, 21.746], [7.659, 7.663, 22.311], [8.112, 9.41, 15.754], [3.612, 2.578, 17.593], [6.371, 9.828, 18.08], [6.705, 4.886, 24.501], [3.096, 6.825, 15.907], [0.425, 7.586, 22.782], [5.552, 9.928, 23.467], [3.001, 8.643, 19.554], [1.869, 7.269, 18.441], [7.466, 2.752, 22.568], [6.264, 6.159, 21.743], [3.967, 2.517, 20.456], [3.63, 7.758, 21.183], [2.044, 2.548, 22.402], [10.447, 9.386, 17.728], [2.797, 0.62, 22.23], [6.118, 7.956, 23.638], [6.776, 2.753, 16.923], [10.449, 7.614, 18.914], [1.511, 3.574, 20.029], [6.438, 0.341, 21.85], [4.678, 4.172, 22.504], [9.038, 10.187, 20.058], [3.566, 6.616, 24.029], [3.095, 4.322, 21.169], [7.377, 6.724, 18.375], [10.186, 0.658, 18.618], [8.601, 9.342, 22.929], [9.945, 0.877, 22.373], [1.74, 4.713, 17.47], [8.957, 2.472, 24.607], [1.03, 8.776, 20.167], [1.893, 5.711, 21.995], [4.513, 1.362, 23.054], [7.597, 3.065, 18.708], [8.78, 4.63, 17.667], [8.235, 1.001, 23.488], [9.078, 4.498, 13.638], [10.253, 9.376, 21.714], [8.359, 4.128, 23.703], [6.567, 1.72, 19.842], [1.129, 0.918, 20.218], [4.981, 9.736, 12.706], [2.516, 7.744, 22.785], [1.511, 9.675, 22.534], [2.854, 1.472, 19.06], [4.822, 9.372, 16.966], [3.971, 6.17, 11.591], [3.245, 10.173, 18.06], [5.264, 8.341, 15.247], [3.348, 7.928, 14.541], [4.504, 7.7, 18.386], [3.288, 7.529, 12.881], [7.945, 1.307, 12.951], [1.874, 3.063, 16.191], [9.511, 2.713, 19.621], [4.702, 0.566, 14.197], [8.553, 1.206, 17.728], [10.362, 2.314, 13.199], [4.536, 4.976, 13.001], [8.32, 2.183, 14.636], [5.349, 0.66, 16.089], [0.451, 0.029, 15.266], [10.305, 2.117, 11.28], [7.559, 6.349, 15.679], [7.401, 0.83, 16.09], [7.112, 7.847, 14.425], [3.155, 9.718, 15.2]]}, "structure_after_r2SCAN": {"cell_angstrom": [10.5, 10.5, 30.0], "elements": "Si O O Si Si Si Si O O Si Si O Si O O O O O O Si O O Si O O O O Si O Si O Si O O O O O O Si O O O Si O Si O Si Si O Si O Si Si O O Si O O O O O O O Si O Si O O O O O O O O O O Hf O O O O O O Hf Hf O Hf Hf Hf Hf O Hf O O Hf Hf Hf O O O O O O Hf Hf O O O O O O O Hf O O Hf O O O O O Hf O Hf O O O O O O O Hf O Hf O Hf Hf O O O Hf O Hf Hf Sc O O Ti O O Ti Sc O Sc O O O O O O Sc O Sc Sc O", "tags": "111001111100101010001101100110101000101010111000011100101001101101110101111211211211111112111211211121221121112122111221211122121221121121112211111111111111111111111", "positions_angstrom": [[2.009, 0.463, 14.805], [4.961, 5.406, 10.075], [1.239, 8.304, 14.483], [3.596, 3.694, 6.733], [5.059, 10.08, 8.553], [9.675, 5.332, 12.356], [8.314, 6.442, 17.155], [9.267, 0.284, 12.204], [2.344, 0.5, 13.197], [0.279, 7.929, 13.235], [6.963, 6.134, 8.32], [6.933, 4.547, 8.611], [9.722, 9.597, 11.182], [4.485, 0.013, 5.342], [3.415, 4.333, 15.125], [4.47, 0.942, 7.856], [4.198, 1.426, 11.644], [0.477, 1.61, 8.0], [4.698, 9.013, 7.405], [1.615, 8.083, 7.191], [5.083, 5.248, 17.169], [10.438, 5.961, 9.396], [4.222, 6.594, 6.685], [1.615, 1.6, 10.932], [8.208, 2.626, 11.344], [10.227, 4.294, 7.342], [6.672, 10.283, 8.719], [5.115, 0.106, 11.384], [10.542, 4.324, 11.346], [5.058, 1.201, 6.339], [4.071, 5.738, 19.762], [3.952, 9.093, 5.941], [10.056, 0.044, 9.869], [4.401, 7.62, 5.405], [2.312, 8.982, 5.982], [0.42, 6.954, 7.119], [10.556, 3.567, 15.648], [8.428, 6.353, 7.617], [5.376, 4.174, 9.204], [5.656, 6.439, 7.428], [0.465, 8.832, 11.875], [4.059, 3.789, 8.28], [2.664, 1.685, 12.105], [2.757, 3.136, 12.824], [7.179, 2.111, 10.203], [4.502, 2.638, 5.888], [7.608, 0.792, 7.82], [0.862, 3.185, 7.817], [8.03, 2.126, 8.692], [7.613, 7.291, 11.14], [9.321, 8.262, 13.919], [1.028, 5.05, 10.189], [9.959, 5.845, 7.858], [2.048, 3.235, 6.716], [8.568, 8.582, 10.82], [10.395, 0.1, 8.253], [6.947, 7.066, 9.665], [1.39, 3.783, 9.243], [3.802, 5.15, 6.084], [4.575, 9.808, 10.056], [6.653, 0.77, 11.126], [8.996, 0.065, 7.391], [0.305, 6.374, 12.835], [3.969, 3.846, 13.66], [0.916, 9.347, 7.992], [9.694, 3.218, 14.371], [5.766, 2.8, 9.97], [6.726, 7.57, 12.444], [6.688, 1.162, 6.504], [2.238, 5.816, 10.79], [2.917, 7.122, 7.6], [8.53, 5.985, 11.465], [1.154, 2.341, 17.911], [6.736, 4.761, 19.76], [6.753, 8.723, 20.627], [6.894, 0.678, 24.684], [5.036, 3.495, 16.312], [5.117, 2.772, 14.195], [8.824, 6.455, 23.044], [10.524, 6.028, 19.698], [2.729, 1.793, 15.295], [10.088, 4.414, 22.303], [9.749, 7.332, 17.089], [10.049, 9.044, 15.784], [3.431, 6.227, 17.703], [6.851, 0.451, 13.879], [0.289, 4.416, 18.539], [6.008, 6.645, 19.763], [0.402, 2.82, 21.439], [5.422, 6.255, 23.554], [9.402, 7.962, 20.848], [5.724, 2.727, 21.68], [3.649, 10.801, 20.543], [3.735, 9.846, 23.512], [7.146, 10.549, 19.895], [10.486, 6.348, 21.783], [7.761, 8.033, 22.338], [8.195, 9.65, 15.77], [3.716, 2.858, 17.592], [6.451, 10.186, 18.077], [6.807, 5.256, 24.528], [3.223, 7.066, 15.952], [0.527, 7.956, 22.808], [5.654, 10.297, 23.494], [3.087, 8.978, 19.587], [1.961, 7.585, 18.487], [7.568, 3.121, 22.594], [6.383, 6.515, 21.768], [4.048, 2.848, 20.497], [3.734, 8.103, 21.212], [2.146, 2.918, 22.429], [10.491, 9.701, 17.744], [2.899, 0.99, 22.256], [6.22, 8.326, 23.664], [6.832, 3.014, 16.949], [10.54, 7.962, 18.951], [1.611, 3.934, 20.057], [6.54, 0.71, 21.876], [4.78, 4.542, 22.53], [9.132, 10.541, 20.099], [3.668, 6.986, 24.056], [3.181, 4.663, 21.23], [7.464, 7.033, 18.403], [10.286, 0.981, 18.648], [8.703, 9.712, 22.955], [10.047, 1.246, 22.399], [1.826, 5.002, 17.453], [9.059, 2.842, 24.633], [1.122, 9.16, 20.171], [1.995, 6.081, 22.021], [4.615, 1.732, 23.08], [7.685, 3.394, 18.709], [8.869, 4.933, 17.677], [8.337, 1.371, 23.514], [9.092, 4.538, 13.617], [10.359, 9.746, 21.754], [8.461, 4.498, 23.729], [6.659, 2.072, 19.867], [1.235, 1.28, 20.26], [4.963, 9.795, 12.723], [2.618, 8.114, 22.812], [1.613, 10.045, 22.56], [2.956, 1.8, 19.082], [4.876, 9.634, 16.99], [3.998, 6.258, 11.55], [3.333, 10.481, 18.095], [5.334, 8.622, 15.257], [3.422, 8.12, 14.557], [4.598, 8.008, 18.425], [3.334, 7.522, 12.95], [7.988, 1.357, 12.98], [1.943, 3.34, 16.183], [9.608, 3.047, 19.642], [4.758, 0.696, 14.193], [8.623, 1.501, 17.799], [10.41, 2.368, 13.194], [4.649, 5.003, 12.849], [8.392, 2.235, 14.656], [5.402, 0.893, 16.078], [0.51, 0.246, 15.292], [10.334, 2.193, 11.279], [7.637, 6.637, 15.715], [7.442, 1.025, 16.213], [7.169, 8.095, 14.422], [3.201, 9.913, 15.296]]}, "run_times": ["melt and quench of 2 cells with the learned potential PET-MAD, 64 runs (165 atoms): 2,443 to 5,454 s each on 4 vCPUs (AMD EPYC, Intel Xeon).", "r²SCAN relaxation, 128 runs (165 atoms): 82 to 1,142 s each on 16 vCPUs (AMD EPYC, Intel Xeon).", "HSE06 single point, 4 runs (165 atoms): 401 to 666 s each on 16 vCPUs (AMD EPYC)."]}